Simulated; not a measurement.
{"formula": "CaMgRh", "space_group": "Pnma", "property": "electric field gradients and quadrupole couplings", "method": {"name": "r²SCAN", "program": "dft", "known_error": "In our tests on 74 crystals, 83 quadrupole couplings of various elements lay typically 10% from the measured ones, and within 25% four times in five, though small ones can be far off."}, "notes": ["The gradients are for atoms at rest. Vzz is the tensor's principal value of largest size. A coupling is the size of eQVzz/h, for the isotope's tabulated quadrupole moment Q (Stone, IAEA, INDC(NDS)-0833, 2021)."], "caution": "Some of these results are doubtful; see the notes after them.", "values": {"sites": {"Ca": {"Vzz_1e21_V_per_m2": 1.09, "asymmetry": 0.05, "isotope": "43Ca", "quadrupole_coupling_size_MHz": 1.08, "highest_NQR_line_MHz": 0.231}, "Mg": {"Vzz_1e21_V_per_m2": -0.52, "asymmetry": 0.12, "Vzz_axis": "at 51° to its shortest bond (to Rh)", "isotope": "25Mg", "quadrupole_coupling_size_MHz": 2.51, "highest_NQR_line_MHz": 0.751}, "Rh": {"Vzz_1e21_V_per_m2": -2.66, "asymmetry": 0.15}}}, "structure": {"cell": {"a": 7.205, "b": 4.173, "c": 8.376}, "sites": [["Ca", "4c", 0.0268, 0.25, 0.1737], ["Mg", "4c", 0.1392, 0.25, 0.5574], ["Rh", "4c", 0.2733, 0.25, 0.8683]], "relaxed_in": "r²SCAN", "starting_structure": "a calculated one from the Alexandria database"}, "ground_state": {"method": "r²SCAN", "program": "dft", "energy_above_hull_meV_per_atom": 8, "magnetic_order": "none"}, "notes_on_the_results": {"notes": ["Among the atoms of Mg, Vzz lies along 2 different directions.", "At Ca and Rh, a coarser mesh of k-points may change the gradient by up to a quarter, or by 0.04 × 10²¹ V/m² where it is small."]}, "run_times": {"this_property": ["r²SCAN single point with electric field gradients, 2 runs (12 atoms): 9 s (360 k-points) and 16 s (756 k-points) on 16 vCPUs (AMD EPYC)."]}}